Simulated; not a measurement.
{"formula": "MnF2", "space_group": "P4_2/mnm", "property": "the electronic and static permittivities, Born charges and optical vibrations at Γ", "method": {"name": "the dielectric response, starting from the crystal as relaxed in r²SCAN+U (U = 1.7 eV on Mn)", "program": "our DFT code", "run_in": "r²SCAN+U, with HSE06's ε∞", "as_run": ["Our DFT code calculated the vibrations at Γ and the Born charges in r²SCAN+U, from the forces and the Berry phases with atoms moved, for the relaxed crystal, in its magnetic order. Perturbation theory here doesn't take that functional with spin, so the electronic permittivity is HSE06's, on the same structure. In our tests HSE06's electronic permittivity was 5% below the measured one in MnO, and 7 to 25% below PBEsol+U's in four oxides."], "by_quantity": ["birefringence: HSE06, on the structure from r²SCAN+U, of the electrons alone, at long wavelengths; in size", "electronic permittivity: HSE06, on the structure from r²SCAN+U", "refractive index: HSE06, on the structure from r²SCAN+U, of the electrons alone, at long wavelengths"], "in_general": "Perturbation theory gives the electronic permittivity and, except in most magnets, the Born charges. Where it can't take the ground state's functional, another stands in. Harmonic vibrations give the ions' part. Against measurements, r²SCAN's electronic permittivity was typically 5% off (HSE06's 2%), at worst 31% high or 66% low, and the top frequency 3%. Across 120 crystals, r²SCAN's static permittivity was typically 4% off below 20, and 21% above. Our DFT code gives the electrons' response and force constants. A repeat uses VASP. Our own scripts take slopes where runs give only forces or Berry phases, impose symmetry and sum rules, find the modes, and apply Gonze and Lee's formulas."}, "notes": ["Our DFT code calculated the vibrations at Γ and the Born charges in r²SCAN+U, from the forces and the Berry phases with atoms moved, for the relaxed crystal, in its magnetic order. Perturbation theory here doesn't take that functional with spin, so the electronic permittivity is HSE06's, on the same structure. In our tests HSE06's electronic permittivity was 5% below the measured one in MnO, and 7 to 25% below PBEsol+U's in four oxides."], "values": {"electronic_permittivity": "2.28 (in HSE06, on the structure from r²SCAN+U)", "static_permittivity": 7.3, "refractive_index": "1.509 (in HSE06, on the structure from r²SCAN+U)", "birefringence": "0.028 (in HSE06, on the structure from r²SCAN+U)", "lowest_optical_vibration_at_Γ_in_cm⁻¹": "51 (in r²SCAN+U)", "highest_vibration_at_Γ_without_the_longitudinal_shift_in_cm⁻¹": "475 (in r²SCAN+U)", "highest_vibration_at_Γ_with_the_longitudinal_shift_in_cm⁻¹": 495}, "structure": {"cell": {"a": 4.887, "c": 3.319}, "sites": [["Mn", "2a", 0, 0, 0], ["F", "4f", 0.3051, 0.3051, 0]], "relaxed_in": "r²SCAN+U (U = 1.7 eV on Mn)", "starting_structure": "a measured one from the Crystallography Open Database"}, "notes_on_the_results": {"notes": ["Electronic permittivity ε∞, with the ions held: 2.25 in the plane of a and b and 2.33 along c, with a mean of 2.28. Well below the gap and above the vibrations, the mean gives a refractive index of 1.509, and the birefringence is 0.028, with the higher index for a field along c.", "Born charges in e, as means over directions: Mn +2.34 (principal values +2.09, +2.42 and +2.52), F −1.17 (principal values −1.55, −1.26 and −0.70).", "Static permittivity, with the ions free and the cell held: 7.66 in the plane of a and b and 6.63 along c, with a mean of 7.31. Of the 5.04 that the ions add to the mean, 2.43 comes from the vibration at 152 cm⁻¹ (kinetic energy 75% F and 25% Mn), 1.43 from that at 286 cm⁻¹ (59% F and 41% Mn) and 1.13 from that at 358 cm⁻¹ (82% F and 18% Mn). The polar vibrations' mean frequency, weighted by what each adds and taken over inverse squares, is 195 cm⁻¹.", "Optical vibrations at Γ, without the longitudinal shift, in cm⁻¹: 51, 118, 152* (×2), 218, 238 (×2), 255* (×2), 286*, 324, 334, 358* (×2), 475. Those marked * are infrared-active. The lowest one's kinetic energy is 100% F, and the highest one's 100% F. With the field that a long polar wave brings, the highest frequency in any direction is 495 cm⁻¹, and that vibration's kinetic energy is 69% F and 31% Mn.", "For comparison, the crystal was relaxed again and calculated wholly in PBEsol, with a U of 3.9 eV on Mn. Its volume there is 0.3% larger. That gives a mean electronic permittivity of 2.48 and a static one of 7.83, with the lowest vibration at 53 cm⁻¹."]}, "run_times": {"this_calculation": ["Our DFT code, r²SCAN+U finite-difference Γ-point phonons with their ground state (6 atoms, 175 k-points, spin-polarised): 46 s on 16 vCPUs (Intel Xeon).", "Our DFT code, r²SCAN+U single point with Berry-phase polarisation, 6 runs (6 atoms, 175 k-points, spin-polarised): 10 to 28 s each on 4 vCPUs (AMD EPYC), summing to 1.7 min.", "Our DFT code, HSE06 single point (6 atoms, 45 k-points, spin-polarised): 13 s on 16 vCPUs (Intel Xeon).", "Our DFT code, HSE06 DFPT permittivity and Born charges with their ground state (6 atoms, 45 k-points, 96-point k-mesh for the field's response in a reduced basis, 360-point k-mesh for the sum of the electric susceptibility, 36-point k-mesh for the exact exchange in that response, spin-polarised): 15 min on 16 vCPUs (Intel Xeon).", "Our DFT code, PBEsol+U single point, 2 runs (6 atoms, spin-polarised): 10 s (175 k-points) and 21 s (448 k-points) on 4 vCPUs (Intel Xeon).", "Our DFT code, PBEsol+U relaxation (6 atoms, 175 k-points, spin-polarised, 5 steps): 75 s on 4 vCPUs (Intel Xeon).", "Our DFT code, PBEsol+U single point with band energies, 2 runs (6 atoms, 448 k-points, spin-polarised): 18 s (bands at 39 k-points) and 37 s (bands at 141 k-points) on 4 vCPUs (Intel Xeon).", "Our DFT code, PBEsol+U DFPT Γ-point phonons, permittivity and Born charges with their ground state (6 atoms, 175 k-points, spin-polarised): 45 s on 16 vCPUs (Intel Xeon).", "Together these used 4.8 vCPU-hours."]}}